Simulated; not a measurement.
{"material": "amorphous Si₉₂B₈ oxynitride with 60% N", "nominal_atomic_percent": {"B": 3.19, "N": 36.07, "O": 24.05, "Si": 36.69}, "how_its_cells_were_made": "The learned potential PET-MAD-S 1.6 cooled 6 melts of about 100 atoms (starting temperature 3900 to 4400 K) at 110 to 120 K/ps, with its pressure corrected to DFT's, to 45% of their starting temperature, and then to 300 K in a few ps. VASP, in r²SCAN+rVV10 without spin, then relaxed each glass's atoms and volume at 0 K. Springs kept the hot anions from pairing. So fast a quench leaves more disorder than a real glass has, and the composition may really crystallise or unmix.", "cell": "Number 5 of 6. One cell's values scatter about the glass's.", "atoms_in_the_cell": {"B": 3, "N": 35, "O": 24, "Si": 36}, "structure": {"method": "A learned potential's quench, last relaxed in r²SCAN+rVV10 by our DFT code.", "cubic_cell_side_angstrom": 10.501, "positions_angstrom": {"B": [[5.51, 4.25, 7.32], [6.81, 6.16, 10.41], [7.03, 1.11, 5.38]], "N": [[9.29, 1.12, 0.03], [8.19, 3.88, 8.64], [6.46, 0.03, 6.22], [2.87, 8.68, 4.9], [5.63, 2.87, 7.69], [4.05, 8.5, 9.67], [2.72, 1.97, 6.71], [5.43, 7.86, 7.24], [6.29, 2.3, 4.95], [9.12, 6.15, 7.37], [4.14, 6.26, 5.34], [6.71, 1.91, 10.02], [8.21, 6.04, 10.23], [1.3, 1.64, 0.98], [7.34, 1.04, 2.07], [4.41, 5.0, 7.8], [5.88, 8.16, 4.68], [0.12, 9.34, 0.75], [8.53, 3.76, 5.73], [8.45, 1.06, 4.87], [0.64, 2.13, 8.73], [2.67, 5.71, 9.85], [8.54, 3.54, 1.12], [1.9, 2.3, 3.78], [10.44, 5.18, 9.84], [2.74, 9.14, 1.62], [7.15, 4.65, 3.4], [4.87, 0.22, 0.55], [6.65, 9.71, 8.99], [1.39, 4.26, 1.65], [8.32, 1.26, 7.9], [1.14, 6.74, 1.55], [3.19, 2.85, 9.25], [8.08, 8.77, 6.78], [6.52, 4.89, 6.46]], "O": [[0.2, 8.23, 6.03], [0.23, 2.5, 6.06], [6.19, 5.33, 0.83], [4.16, 3.71, 4.54], [4.87, 1.96, 2.61], [5.55, 9.77, 2.82], [6.13, 7.0, 9.62], [2.02, 5.45, 3.96], [9.92, 0.56, 2.65], [2.46, 0.19, 9.77], [1.22, 0.1, 5.25], [3.93, 0.93, 4.77], [8.04, 9.28, 3.41], [4.66, 0.67, 8.44], [1.47, 8.04, 9.44], [10.38, 10.18, 8.56], [9.81, 5.42, 3.02], [0.66, 8.58, 3.42], [4.54, 5.63, 2.85], [9.54, 2.99, 3.51], [1.72, 4.34, 7.57], [6.64, 7.24, 2.37], [9.7, 7.96, 8.78], [2.95, 7.1, 7.63]], "Si": [[2.35, 1.29, 5.07], [2.97, 4.5, 8.67], [9.75, 1.16, 8.88], [8.18, 4.74, 7.08], [1.57, 2.69, 2.27], [8.75, 4.2, 2.75], [10.47, 0.5, 1.13], [6.96, 3.92, 5.03], [3.45, 9.73, 0.28], [5.73, 0.52, 9.66], [8.87, 4.44, 10.22], [5.58, 8.33, 8.91], [1.27, 8.45, 1.87], [1.31, 5.47, 0.36], [8.44, 0.37, 3.28], [1.3, 2.78, 7.27], [2.88, 7.34, 9.22], [4.05, 2.05, 7.88], [0.25, 9.02, 9.61], [5.62, 0.65, 2.0], [4.74, 2.21, 4.22], [7.15, 2.51, 8.48], [3.63, 5.19, 4.16], [9.43, 2.49, 5.09], [1.95, 1.75, 9.85], [9.44, 7.81, 6.94], [6.43, 8.77, 6.14], [7.56, 10.26, 7.57], [0.94, 5.54, 2.75], [4.19, 7.87, 4.78], [6.58, 8.61, 3.22], [9.43, 6.36, 9.08], [4.33, 6.51, 6.98], [7.94, 1.91, 0.73], [1.25, 9.0, 4.89], [6.11, 5.68, 2.41]]}}, "density": {"method": "The volume that VASP's r²SCAN+rVV10 gave after the learned potential's quench.", "known_error": "It was 4% from the measured density (root mean square) in 45 oxide glasses and dense films.", "g_per_cm3": 2.75}, "thermal_conductivity": {"method": "Calculated by the harmonic theory of Allen and Feldman, in r²SCAN+rVV10 without spin, by our plane-wave PAW DFT code. That relaxed the cell's atoms again at its volume, to 0.003 eV/Å, and found its force constants by perturbation theory, at 500 eV and Γ. They were interpolated to 4×4×4 wavevectors, with the long-ranged forces of the Born charges. A mode's diffusivity sums its couplings to the others by the heat flux, and we gave that sum's delta function a Gaussian's standard deviation of 1.8 meV, which is four spacings of the lower half of the modes. The modes have Bose–Einstein statistics, and the structure is frozen at every temperature. Anharmonicity, the long free paths of sound waves, any electrons' heat and a film's interfaces are left out.", "known_error": "It usually reads low, and it failed its check on films. For about 55 bulk oxide glasses at room temperature, it gave a median 0.8 of the measured value, and 0.65 to 1.1 for eight in ten. About a quarter of those were measured as diffusivities, which we multiplied by our own heat capacities. For 19 oxide and nitride films the median was 0.8 too, but that range was 0.5 to 1.6, and it predicted the changes between one laboratory's films no better than assuming none. In–Zn and In–Ga–Zn oxides read 0.45 to 0.75, and no oxide of Hf or Zr could be checked. Other temperatures are nearly unchecked, and the cold values can be much lower still, as Si₃N₄'s was at 100 K.", "cautions": ["Some of these results are doubtful; see the notes after them."], "at_300_k_w_per_m_k": 1.23, "along_x_y_and_z_at_300_k_w_per_m_k": [1.2, 1.28, 1.2], "by_temperature_w_per_m_k": {"100 K": 0.473, "150 K": 0.747, "200 K": 0.954, "250 K": 1.11, "300 K": 1.23, "400 K": 1.39, "500 K": 1.48, "600 K": 1.55}, "notes_on_the_results": {"cautions": ["In this cell, halving or doubling the Gaussian changes the value at 100 K by 11%."]}}, "dielectric_response": {"method": "Perturbation theory in r²SCAN+rVV10 by our DFT code, on a shifted 2×2×2 mesh, with the ions' part from the harmonic modes at Γ. One soft mode can dominate that part in a cell.", "known_error": "These weren't themselves checked against measurements. In 356 oxide cells both constants were a median 2% above those of a method in VASP, whose static constant erred by about 25% against measured oxides. That one was 1.6 to 1.8 times too high for five of nine films with much La or Zr, and only 0.4 to 0.6 of the four highest measured constants, those of Nb₂O₅, SrTa₂O₆, LaLuO₃ and a bismuth borate.", "electronic_dielectric_constant": 3.29, "static_dielectric_constant": 6.43, "mean_born_charges_e": {"B": 2.17, "N": -2.24, "O": -1.9, "Si": 3.26}}, "run_times": ["r²SCAN+rVV10 relaxation, perturbation theory with a field and Allen–Feldman sums in our DFT code (98 atoms): 316 s on 16 vCPUs (AMD EPYC)."]}